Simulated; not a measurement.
{"formula": "Sn4SiAs6", "space_group": "Cc", "property": "relaxed structure and formation energy", "method": {"name": "r²SCAN+rVV10", "program": "dft"}, "notes": ["The values with spin–orbit coupling rest on a further run, with no atom moved. All the others leave it out.", "The hull is built from a list of measured and predicted phases of these elements, in the same method. Most of those were relaxed by a learned potential and then loosely by DFT, which in a few left the potential's cell as it was.", "A label such as Sn1 counts that element's sites, in the structure's order.", "Our list of phases has no other structure of this formula, so none was compared."], "caution": "Some of these results are doubtful; see the notes after them.", "structure": {"cell": {"a": 13.465, "b": 7.228, "c": 12.954, "beta": 112.61}, "sites": [["Sn", "4a", 0, 0.0696, 0], ["Sn", "4a", 0.1253, 0.2632, 0.3233], ["Sn", "4a", 0.3044, 0.4163, 0.6927], ["Sn", "4a", 0.3162, 0.1246, 0.0052], ["Si", "4a", 0.0643, 0.235, 0.7503], ["As", "4a", 0.1018, 0.4915, 0.6615], ["As", "4a", 0.1262, 0.2871, 0.9417], ["As", "4a", 0.1543, 0.0067, 0.6944], ["As", "4a", 0.319, 0.2562, 0.5061], ["As", "4a", 0.3805, 0.2374, 0.2147], ["As", "4a", 0.4376, 0.2474, 0.8843]], "relaxed_in": "r²SCAN+rVV10", "before_relaxation": {"source": "a calculated one from the Alexandria database", "space_group": "Cc", "cell": {"a": 13.544, "b": 7.402, "c": 13.126, "beta": 112.45}, "sites": [["Sn", "4a", 0, 0.0744, 0], ["Sn", "4a", 0.1242, 0.2692, 0.3221], ["Sn", "4a", 0.305, 0.4193, 0.6921], ["Sn", "4a", 0.3174, 0.1236, 0.0047], ["Si", "4a", 0.063, 0.233, 0.7511], ["As", "4a", 0.0996, 0.4859, 0.6603], ["As", "4a", 0.1268, 0.2917, 0.9419], ["As", "4a", 0.1528, 0.0037, 0.6962], ["As", "4a", 0.3169, 0.2545, 0.5059], ["As", "4a", 0.3782, 0.236, 0.2147], ["As", "4a", 0.4404, 0.2562, 0.8843]]}}, "values": {"formation_energy_eV_per_atom": 0.002, "energy_above_hull_meV_per_atom": 99, "cohesive_energy_eV_per_atom": 3.37, "band_gap_eV": 0.0, "states_at_fermi_level_per_eV_per_atom": 0.06, "unenhanced_sommerfeld_coefficient_mJ_per_K2_per_mol_of_atoms": 0.15, "density_g_per_cm3": 5.44, "volume_Å3_per_atom": 26.45, "magnetic_order": "none", "formation_energy_with_spin_orbit_eV_per_atom": 0.005, "band_gap_with_spin_orbit_eV": 0.0, "states_at_fermi_level_with_spin_orbit_per_eV_per_atom": 0.06, "dimensions_of_bonding": 3, "is_polar": true, "nearest_neighbours_Å": {"Si–As": 2.32, "Sn–As": 2.63}, "neighbours": {"Sn1, Sn3 and Sn4": "4 As at 2.63 to 2.81 Å [SnAs₄ tetrahedron, angles 92 to 120°]", "Sn2": "4 As at 2.67 to 2.92 Å [SnAs₄, with angles of 90 to 120°]", "Si": "4 As (2 at 2.32, 1 at 2.34 and 1 at 2.35 Å) [SiAs₄, with angles of 97 to 130°]", "As1, As2, As3 and As5": "1 Si at 2.32 to 2.35 Å and 2 Sn at 2.63 to 2.69 Å", "As4": "4 Sn (2 at 2.75 and 2 at 2.77 Å)", "As6": "4 Sn at 2.72 to 2.92 Å"}, "shortest_distances_of_other_pairs_Å": {"Sn–Si": 3.73, "Sn–Sn": 3.92}, "lowest_mixture_of_other_formulas": [{"formula": "SnAs", "space_group": "I4mm", "share_of_atoms": 0.727, "formation_energy_eV_per_atom": -0.094, "structure_is_by_analogy": true}, {"formula": "SiAs2", "space_group": "Pbam", "share_of_atoms": 0.273, "formation_energy_eV_per_atom": -0.104, "structure_is_from": "the Materials Project"}], "energy_above_that_mixture_meV_per_atom": 99}, "notes_on_the_results": {"notes": ["DFT reaches this structure both by itself and after a learned potential has taken the relaxation's first steps. No distortion of lower symmetry was looked for, except any that an order of spins or orbitals brings, so the crystal may be unstable against one.", "The states at the Fermi level are averaged over about 0.1 eV. Its bands overlap so little that this average may be what gives it most of them, so they and the Sommerfeld coefficient are only rough.", "Through its 4 As, each Sn shares corners with 8 Sn (Sn–As–Sn 90 to 153°) and 2 Si. Through its 4 As, Si shares corners with 8 Sn.", "The formation energy is relative to grey Sn, diamond Si and grey As.", "No moments survive from a start with parallel spins.", "It has no gap, as the valence and conduction bands overlap, by at least 0.03 eV.", "With spin–orbit coupling it has no gap, as the valence and conduction bands overlap by at least 0.04 eV. Without it there is none, as they overlap by at least 0.03 eV. The two overlaps come from different k-points, so a change in them needn't all be the coupling's.", "Its bands, in r²SCAN+rVV10, touch or overlap only slightly, and that functional can close a real gap."], "on_the_method": {"known_error": "On compounds with a large volume per atom in our tests, it missed measured formation enthalpies by 0.06 eV per atom and volumes by 1.7% on average. Its competing phases and elements may have used any of our builds. Put on one zero, their energies agreed within 0.13 meV per atom in nine of ten, but about one magnetic run in fifty ended in another state."}}, "run_times": {"relaxation_and_ground_state": ["The learned potential PET-MAD, first guess at the structure, which DFT may not use (22 atoms): 18 s on 4 vCPUs (AMD EPYC).", "r²SCAN+rVV10 single point, 4 runs (22 atoms): from 18 s (24 k-points, spin-polarised, light settings) to 35 s (72 k-points) on 16 vCPUs (Intel Xeon), summing to 1.8 min.", "r²SCAN+rVV10 single point (22 atoms, 24 k-points, light settings): 27 s on 4 vCPUs (Intel Xeon).", "r²SCAN+rVV10 relaxation, 2 runs (22 atoms): 49 s (24 k-points, 7 steps) and 2.5 min (64 k-points, 13 steps) on 16 vCPUs (Intel Xeon).", "r²SCAN+rVV10 single point with band energies, 4 runs (22 atoms, 50 k-points): from 22 s (bands at 14 k-points) to 1.8 min (bands at 82 k-points) on 16 vCPUs (Intel Xeon), summing to 4.2 min.", "r²SCAN+rVV10 single point with density of states (22 atoms, 32 k-points, 256-point k-mesh for the density of states): 2.4 min on 16 vCPUs (Intel Xeon).", "r²SCAN+rVV10+SOC single point with density of states (22 atoms, 32 k-points, 256-point k-mesh for the density of states): 10 min on 16 vCPUs (AMD EPYC).", "r²SCAN+rVV10+SOC single point with band energies (22 atoms, 32 k-points, bands at 11 k-points): 88 s on 16 vCPUs (Intel Xeon).", "Together these used 6.3 vCPU-hours."]}}